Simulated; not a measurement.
{"title": "A matched pair for the selective deposition of Mo: MoOF₄, with no inhibitor, on TiN(100) and on SiO₂", "precursor": "MoOF₄ [tetrafluorooxomolybdenum]", "co-reactant": "H₂ [hydrogen]", "series": ["Selective deposition: MoOF₄ [tetrafluorooxomolybdenum], with no inhibitor, on two surfaces. The first is each member in turn, and the second is amorphous SiO₂ with 4.1 OH per nm²", "Selective deposition: each precursor, with no inhibitor, on two surfaces. The first is bare TiN(100), and the second is amorphous SiO₂ with 4.1 OH per nm²"], "method": "Plane-wave PAW DFT, on periodic slabs. Learned potentials quenched any glass and proposed the poses and paths, and r²SCAN+rVV10 refined the lowest, so it gives the structures, bond lengths and charges. The other functionals' energies are single points on those structures, with hybrids only where the slab has a gap. A lower pose or path may exist, and only a few sorts of first reaction were searched.", "known_errors": "Such calculations failed our test of whether they predict a measured selectivity. A kinetic rule, which we fixed beforehand, turned their energies into a call of growth on one surface, on the other, or with no selectivity. It was right for 22 of 50 published cases (44%), where always saying “no selectivity” is right for 25. Of the 25 selective cases it got 6 and had 3 backwards, and it called 9 of the other 25 selective. Where all the functionals agreed it was right for 19 of 38. On 24 further cases it got 11, as does that same guess. This tests the slabs, the energies and that rule together, and says nothing of any one energy's accuracy. The simpler comparisons of rates that are given here weren't tested themselves, and neither they nor the methods' agreement should be read as a forecast of whether or where a film grows. Each surface is one small, ideal patch, which is taken to stay as it is. A rate is that of the most reactive site that was found, however scarce, so a face with few such sites can seem as reactive as one with many. Steps, grain boundaries, dirt, later reactions, the precursor's decomposition in the gas and the growth of nuclei are left out, so a ratio of first steps' rates isn't a film's selectivity. This method's transition states missed our check against measurements: r²SCAN+rVV10 put 18 of 19, mostly of small molecules on silicon and metals, lower against the gas than experiments do, and was off by 0.38 eV on average (76% of their mean size, or 3.7 decades in a rate at 250 °C), and rev-vdW-DF2 by 0.30 eV (59%). A second check judged r²SCAN+rVV10's mean errors by pass marks that we fixed beforehand. Its measurements are mostly of small molecules, and its desorptions mostly of weakly bound ones, near 200 K. The 55 free-energy barriers to desorption from metals were 22% off, mostly too high, which passes, but is no better than guessing one value for all (rev-vdW-DF2 was 30% off, mostly too low, and misses). Without Au and Ag r²SCAN+rVV10's error is 32%, which would miss. The 31 on bare oxides and graphite were 18% off, which passes (rev-vdW-DF2 was 29% off, and misses). The 20 prefactors of desorption were 1.5 decades off, mostly too high, which only just passes, but is no better than guessing one value for all. The 16 free-energy barriers to a first reaction on metals were 26% off, mostly too low, which misses (rev-vdW-DF2 was 26% off, mostly too low, and misses). The 14 free-energy barriers to a layer's decomposition on metals were 51% off, mostly too high, which misses, and is no better than guessing one value for all (rev-vdW-DF2 was 50% off, and misses). The worst was four times too high, in a perfect layer that left its fragments no free site, and 3 more layers gave no value. The 10 chances that a precursor reacts at a collision were 4.2 decades off, too high in 8, which misses, and is no better than guessing one value for all (rev-vdW-DF2 was 4.0 decades off, too high in 8, and misses). About half of those references are our estimates from the dose that saturates a face, whereas the calculation is for its best site. The 12 chances that H₂ or CH₄ reacts at a collision with a metal were 1.6 decades off, too high in 12, which passes (rev-vdW-DF2 was 1.0 decades off, too high in 10, and passes). The 43 full layers' densities were 27% off, which misses. On metals the outcome was right for 42 of 43 molecules that react on heating, and 18 of 27 that leave whole, which misses. Another 5 of its slowest cases hadn't ended. No rate was checked for a precursor of Mo, Ru or Hf, on a native oxide, or for any precursor on a layer. The SiO₂ slab isn't in its lowest form. The values here count from the slab as it was prepared, unless they say otherwise.", "definitions": "Energies are electronic ones, in eV, with no zero-point term. A binding energy, a top and a reaction energy count from the surface and the molecule apart, and are negative where they lie lower. A reaction's top is its highest saddle, or what stands in for one, and its products may lie higher still. Its barrier is that top above the whole molecule's bound state, as it's given. No barrier was searched between that state and the gas or a path's start, so the desorption barrier is taken as the binding's size. A reaction's values are those of the site where its path was followed, and its product may lie lower at another. A table of the fastest reaction's rates takes each method's own fastest at each temperature. A star marks what is bound to the surface, and ·H a molecule or ligand that has taken up a hydrogen.", "rates": {"about": "Rates are by transition-state theory, from each named method's energies on r²SCAN+rVV10's structures, with a value for each temperature. The spread is the range of the methods' logarithms. rev-vdW-DF2 and optB88-vdW are close kin, so their agreement shows little. Gases are ideal, with their translation, rigid rotation, symmetry number and spin. Calculated vibrations are r²SCAN+rVV10's harmonic ones, of the whole molecule and of the surface's light atoms that it engages. A small imaginary one counts as real, and any under 50 cm⁻¹ is raised to that. Estimated vibrations come from a rule of ours, which turns a gas's rigid motions into soft vibrations and is fitted to calculated ones, so their prefactors are only typical ones. On 919 calculated states, most of them outside that fit, it misses the free energy's thermal part by 12% on average (about 13-fold in a rate at 280 °C), and by far more with bulky ligands, so it's shifted to match a like calculated state where there is one. Where H₂ meets a precursor's fragment, the estimate for a top or an added product is instead the median of the like calculated ones, which misses those by 7% on average. Every site is taken to cover 0.2 nm², to match the calculated one, to ignore its neighbours and to trap each molecule that strikes it while it's empty. Desorption follows from that by detailed balance. “At once” marks a constant over kT/h, about 10¹³ s⁻¹, where this theory fails and no spread is given. A reaction's rate is how fast an unreacted site is converted for good, if that were its only reaction. A product can fall back until its by-product leaves, or until a further step uses it up, which is assumed to take a second. Only the time that a site spends unreacted is counted, so a rate can exceed that step's. An H atom that splits off an arriving molecule on a metal is assumed not to return. The rate includes the wait for a molecule, so it can't exceed the collisions, and methods that all reach that limit may still differ on the barrier. Tunnelling, other conformers and a weakly bound molecule's free gliding are left out, so the spread isn't the whole error. These are single steps on an ideal face, and not rates of growth.", "celsius": [250, 400, 550], "pressures_Pa": {"co-reactant": 100}}, "surfaces": {"TiN(100)": {"is": "bare TiN(100)", "work_function_eV": {"r²SCAN+rVV10": 2.79}}, "SiO₂": {"is": "amorphous SiO₂ with 4.1 OH per nm²", "note": "This is one patch of 1.5 nm² of one glass, whose sites differ from each other and from other patches'. It has strained small rings, and hollows about 5 Å deep.", "slab's_band_edges_from_the_vacuum_eV": {"r²SCAN+rVV10": {"highest_filled": -8.15, "lowest_empty": -1.93}, "HSE06-D3(BJ)": {"highest_filled": -9.09, "lowest_empty": -1.75}}}}, "precursor_on_the_clean_surfaces": {"TiN(100)": {"cell": "1.16 nm², 104 atoms before the gas, 3×3 k-points and 570 eV", "whole_molecule": {"held_by": "1 bond between its O and the face's Ti, 3 bonds between its F and the face's Ti and 1 bond between its Mo and the face's N", "shortest_distances_Å": {"its O to the face's Ti": 1.79, "its F to the face's Ti": 1.99, "its Mo to the face's N": 2.11}, "its_most_stretched_bond": "Mo–O, by 18%", "bader_charge_of_the_bound_molecule_e": -1.66, "binding_energy_eV": {"r²SCAN+rVV10": -5.26, "rev-vdW-DF2": -4.16, "optB88-vdW": -4.47, "spread": "1.10 eV (21%)"}, "vibrations": "calculated", "desorption": {"log10_prefactor_per_second_at_400_C": 17.7, "log10_rate_constant_per_second": {"r²SCAN+rVV10": [-31.9, -20.8, -13.8], "rev-vdW-DF2": [-21.3, -12.6, -7.1], "optB88-vdW": [-24.3, -14.9, -9.0], "spread": [10.6, 8.2, 6.7]}}}, "fastest_reaction_by_r²SCAN+rVV10_at_400_C": {"equation": "MoOF₄ → MoOF₃* + F*", "doubts": ["Some of these results are doubtful; see the notes after them."], "sort": "scission of its Mo–F bond", "lengths_at_its_top_Å": {"Mo–F, parting": 2.92}, "bader_charge_of_the_gas's_atoms_at_its_end_e": -2.04, "reaction_energy_eV": {"r²SCAN+rVV10": -5.47, "rev-vdW-DF2": -4.56, "optB88-vdW": -4.87, "spread": "0.91 eV (17%)"}, "vibrations": "calculated", "log10_prefactor_per_second_at_400_C": 12.5, "notes_on_the_results": {"doubts": ["By r²SCAN+rVV10 at 400 °C its product mostly falls back, so its rate rests on the assumed further step, and would be higher if that is quicker."]}}, "other_reactions": [{"equation": "MoOF₄ → MoF₄* + O*", "r²SCAN+rVV10": {"reaction_energy_eV": -4.52}, "notes_on_the_results": {"doubts": ["At 400 °C its product mostly falls back."]}}]}, "SiO₂": {"cell": "1.45 nm², 101 atoms before the gas, 1×1 k-points and 570 eV", "whole_molecule": {"held_by": "1 bond between its Mo and the face's O and 1 hydrogen bond between its F and the face's H", "shortest_distances_Å": {"its Mo to the face's O": 2.35, "its F to the face's H": 1.87}, "its_most_stretched_bond": "Mo–F, by 3%", "bader_charge_of_the_bound_molecule_e": -0.07, "binding_energy_eV": {"r²SCAN+rVV10": -1.06, "rev-vdW-DF2": -0.86, "optB88-vdW": -0.98, "HSE06-D3(BJ)": -0.99, "ωB97M-V": -1.02, "spread": "0.20 eV (19%)"}, "vibrations": "calculated", "desorption": {"log10_prefactor_per_second_at_400_C": 17.1, "log10_rate_constant_per_second": {"r²SCAN+rVV10": [8.1, 10.2, 11.4], "rev-vdW-DF2": [10.1, 11.7, 12.7], "optB88-vdW": [8.9, 10.7, 11.9], "HSE06-D3(BJ)": [8.8, 10.7, 11.8], "ωB97M-V": [8.5, 10.4, 11.6], "spread": [2.0, 1.5, 1.3]}}}, "fastest_reaction_by_r²SCAN+rVV10_at_400_C": {"equation": "O–H* + MoOF₄ → O–MoOF₃* + HF", "sort": "exchange of its F with the face's O–H", "lengths_at_its_top_Å": {"O–H, parting": 1.03, "H–F, forming": 1.41, "Mo–O, forming": 2.06}, "reaction_energy_with_the_by_product_in_the_gas_eV": {"r²SCAN+rVV10": -0.51, "rev-vdW-DF2": -0.34, "optB88-vdW": -0.46, "HSE06-D3(BJ)": -0.55, "ωB97M-V": -0.55, "spread": "0.21 eV (41%)"}, "desorption_barrier_of_the_by_product_eV": {"r²SCAN+rVV10": 0.29, "rev-vdW-DF2": 0.25, "optB88-vdW": 0.25, "HSE06-D3(BJ)": 0.2, "ωB97M-V": 0.18, "spread": "0.11 eV (38%)"}, "vibrations": "calculated", "log10_prefactor_per_second_at_400_C": 12.5}, "other_reactions": [{"equation": "O–H* + MoOF₄ → O–MoF₄(OH)*", "r²SCAN+rVV10": {"reaction_energy_eV": -0.4}, "notes_on_the_results": {"doubts": ["At 400 °C its product mostly falls back."]}}, {"equation": "MoOF₄ → MoOF₃* + F*, opening one of the face's Si–O bonds", "r²SCAN+rVV10": {"reaction_energy_eV": -1.48}, "notes_on_the_results": {"doubts": ["At 400 °C its product mostly falls back."]}}]}}, "co_reactant_on_the_clean_surface": {"TiN(100)": {"cell": "1.16 nm², 104 atoms before the gas, 3×3 k-points and 510 eV", "whole_molecule": {"held_by": "no bond or hydrogen bond, going by distances", "shortest_distances_Å": {"its H to the face's Ti": 2.24}, "bader_charge_of_the_bound_molecule_e": -0.02, "binding_energy_eV": {"r²SCAN+rVV10": -0.18, "rev-vdW-DF2": -0.12, "optB88-vdW": -0.13, "spread": "0.06 eV (33%)"}, "vibrations": "calculated", "desorption": {"log10_rate_constant_per_second": {"r²SCAN+rVV10": ["at once", "at once", "at once"], "rev-vdW-DF2": ["at once", "at once", "at once"], "optB88-vdW": ["at once", "at once", "at once"]}}}, "fastest_reaction_by_r²SCAN+rVV10_at_400_C": {"equation": "H₂ → H* + H*, on the face's metal atoms", "doubts": ["Some of these results are doubtful; see the notes after them."], "sort": "scission of its H–H bond on the face's metal atoms", "lengths_at_its_top_Å": {"H–H, parting": 1.4}, "bader_charge_of_the_gas's_atoms_at_its_end_e": -1.01, "barrier_eV": {"r²SCAN+rVV10": 1.18, "rev-vdW-DF2": 1.27, "optB88-vdW": 1.26, "spread": "0.09 eV (8%)"}, "top_eV": {"r²SCAN+rVV10": 1.01, "rev-vdW-DF2": 1.16, "optB88-vdW": 1.13, "spread": "0.15 eV (15%)"}, "reaction_energy_eV": {"r²SCAN+rVV10": 0.34, "rev-vdW-DF2": 0.64, "optB88-vdW": 0.52, "spread": "0.30 eV (88%)"}, "vibrations": "calculated", "log10_prefactor_per_second_at_400_C": 12.2, "notes_on_the_results": {"doubts": ["By r²SCAN+rVV10 at 400 °C its H could return within a second, so its rate holds only if that H is carried off."]}}, "log10_rate_of_the_fastest_reaction_per_site_per_second": {"r²SCAN+rVV10": [-5.1, -3.0, -1.7], "rev-vdW-DF2": [-6.6, -2.6], "optB88-vdW": [-6.3, -4.0, -2.5]}, "other_reactions": [{"equation": "H₂ → H* + H*, with one H going to the face's N", "r²SCAN+rVV10": {"top_eV": 0.68}, "notes_on_the_results": {"doubts": ["At 400 °C its product mostly falls back."]}}]}}, "co_reactant_on_what_the_precursor_leaves_at_250_C": {"SiO₂": {"cell": "1.45 nm², 105 atoms before the gas, 1×1 k-points and 570 eV", "whole_molecule": {"held_by": "no bond or hydrogen bond, going by distances", "shortest_distances_Å": {"its H to the face's Si": 3.41}, "bader_charge_of_the_bound_molecule_e": 0.0, "binding_energy_eV": {"r²SCAN+rVV10": -0.09, "rev-vdW-DF2": -0.11, "optB88-vdW": -0.15, "HSE06-D3(BJ)": -0.12, "ωB97M-V": -0.11, "spread": "0.06 eV"}, "vibrations": "calculated", "desorption": {"log10_prefactor_per_second_at_400_C": 12.0, "log10_rate_constant_per_second": {"r²SCAN+rVV10": [12.2, 12.2, 12.1], "rev-vdW-DF2": [12.1, 12.1, 12.0], "optB88-vdW": [11.6, 11.7, 11.8], "HSE06-D3(BJ)": [11.9, 12.0, 12.0], "ωB97M-V": [12.0, 12.1, 12.0], "spread": [0.6, 0.3]}}}, "fastest_reaction_by_r²SCAN+rVV10_at_400_C": {"equation": "MoOF₃* + H₂ → MoHOF₂* + HF", "sort": "transfer of its hydrogen to the fragment's F", "lengths_at_its_top_Å": {"H–H, parting": 0.94, "H–F, forming": 1.21, "Mo–H, forming": 1.88}, "barrier_eV": {"r²SCAN+rVV10": 1.71, "rev-vdW-DF2": 1.74, "optB88-vdW": 1.83, "HSE06-D3(BJ)": 1.79, "ωB97M-V": 1.84, "spread": "0.13 eV (8%)"}, "top_eV": {"r²SCAN+rVV10": 1.61, "rev-vdW-DF2": 1.63, "optB88-vdW": 1.68, "HSE06-D3(BJ)": 1.67, "ωB97M-V": 1.73, "spread": "0.12 eV (7%)"}, "reaction_energy_with_the_by_product_in_the_gas_eV": {"r²SCAN+rVV10": 1.4, "rev-vdW-DF2": 1.32, "optB88-vdW": 1.38, "HSE06-D3(BJ)": 1.09, "ωB97M-V": 1.11, "spread": "0.31 eV (22%)"}, "desorption_barrier_of_the_by_product_eV": {"r²SCAN+rVV10": 0.21, "rev-vdW-DF2": 0.08, "optB88-vdW": 0.09, "HSE06-D3(BJ)": 0.02, "ωB97M-V": 0.12, "spread": "0.19 eV (90%)"}, "vibrations": "calculated", "log10_prefactor_per_second_at_400_C": 9.5}, "log10_rate_of_the_fastest_reaction_per_site_per_second": {"r²SCAN+rVV10": [-12.6, -9.1, -6.8], "rev-vdW-DF2": [-12.8, -9.2, -6.9], "optB88-vdW": [-13.3, -9.6, -7.2], "HSE06-D3(BJ)": [-13.2, -9.5, -7.2], "ωB97M-V": [-13.8, -9.9, -7.5], "spread": [1.2, 0.8, 0.7]}, "other_reactions": [{"equation": "MoOF₃* + H₂ → MoHF₃(OH)*", "r²SCAN+rVV10": {"top_eV": 2.19, "reaction_energy_eV": 1.19}, "notes_on_the_results": {"doubts": ["At 400 °C its product mostly falls back."]}}]}}, "comparison": {"about": "These are calculated steps on ideal slabs, and no forecast of whether or where a film grows, even where the methods agree. A rule that we built on such steps called 22 of 50 published cases of selective deposition rightly (44%), where always saying “no selectivity” gets 25. What follows comes from the same states as the rates above. The precursor's uptake is how often an empty site gains it for at least a second. Where the bound molecule stays that long, every collision is assumed to count, less any that a calculated saddle before that state turns back. Otherwise it's the collisions times the chance of its likeliest reaction that leaves its central atom there. It has a range where a product can fall back or carry that atom off, or where the whole molecule, if it ignored its neighbours, would fill most sites but leaves within a second, as the further step that uses that state up takes a second or no time. Where r²SCAN+rVV10 has a by-product leave within that second, its calculated exit is the further step, and gives no range.", "log10_of_the_precursor's_uptake_on_TiN(100)_over_that_on_SiO₂": {"r²SCAN+rVV10": [0.0], "rev-vdW-DF2": [0.7, 1.5, 2.1], "optB88-vdW": [0.1, 0.8, 1.5]}, "at_400_C": "By r²SCAN+rVV10, on TiN(100) the precursor binds by 5.3 eV and stays, and is assumed to be taken up at every collision, which is an upper limit, as any barrier on its way in is left out. On SiO₂ the precursor is taken up by reacting (O–H* + MoOF₄ → O–MoOF₃* + HF), at about 10^4 s⁻¹. Its calculated uptake is within tenfold on the two by r²SCAN+rVV10 and optB88-vdW, but at least tenfold faster on TiN(100) by rev-vdW-DF2. It's over 1 s⁻¹ on both by all 3 methods."}, "run_times": {"about": "Measured hours of all the calculations that this pair draws on, most of which other records share. A card is a GPU.", "programs": ["dft", "dft", "PET-MAD-S 1.6.0", "simple-dftd3 1.7"], "r²SCAN+rVV10": {"core_hours": 508.97}, "rev-vdW-DF2": {"core_hours": 34.06}, "optB88-vdW": {"core_hours": 40.41}, "HSE06-D3(BJ)": {"core_hours": 3.21, "card_hours": 0.07}, "ωB97M-V": {"core_hours": 12.84, "card_hours": 0.14}, "searches, and other runs": {"core_hours": 205.11, "card_hours": 0.14}}}